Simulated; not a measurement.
{"formula": "C16H14N2O", "space_group": "P2_1/m", "property": "effective masses", "method": {"name": "r²SCAN+rVV10 without spin–orbit coupling or phonons, as the bare bands' conductivity masses, averaged over each edge's carriers at 300 K", "program": "The DFT code and BoltzTraP2 26.3.1"}, "notes": ["A carrier's mass is the harmonic mean over directions.", "The distance to the next band is the least at one k-point, among the states within 0.1 eV of the edge.", "Values are capped at 50 mₑ. A heavier mass is only rough, and the interpolation's noise can make it far too light.", "Coordinates of k are in the reciprocal axes of the conventional cell."], "caution": "The crystal's structure or ground state is in some doubt; see the notes after the results.", "structure": {"cell": {"a": 8.9, "b": 6.711, "c": 10.368, "beta": 97.2}, "sites": [["C", "2e", 0.0113, 0.25, 0.0566], ["C", "2e", 0.0317, 0.25, 0.3], ["C", "2e", 0.0419, 0.25, 0.828], ["C", "2e", 0.1057, 0.25, 0.9579], ["C", "2e", 0.2483, 0.25, 0.1688], ["C", "2e", 0.2609, 0.25, 0.0232], ["C", "2e", 0.3927, 0.25, 0.8473], ["C", "2e", 0.3868, 0.25, 0.5779], ["C", "2e", 0.7941, 0.25, 0.8984], ["C", "2e", 0.8112, 0.25, 0.6587], ["C", "2e", 0.8555, 0.25, 0.0287], ["C", "2e", 0.8846, 0.25, 0.7973], ["C", "4f", 0.3967, 0.0697, 0.7806], ["C", "4f", 0.3925, 0.071, 0.6462], ["H", "2e", 0.1241, 0.25, 0.3795], ["H", "2e", 0.1134, 0.25, 0.7508], ["H", "2e", 0.3826, 0.25, 0.4729], ["H", "2e", 0.672, 0.25, 0.8742], ["H", "2e", 0.7833, 0.25, 0.1052], ["H", "2e", 0.8955, 0.25, 0.5907], ["H", "4f", 0.0385, 0.6174, 0.6934], ["H", "4f", 0.2616, 0.6192, 0.361], ["H", "4f", 0.3962, 0.5694, 0.595], ["H", "4f", 0.4071, 0.5684, 0.835], ["O", "2e", 0.351, 0.25, 0.2578], ["N", "2e", 0.0964, 0.25, 0.1794], ["N", "2e", 0.3905, 0.25, 0.9829]], "relaxed_in": "r²SCAN+rVV10", "starting_structure": "a measured one from the Crystallography Open Database"}, "values": {"electron_mass_mₑ": 5.4, "electron_masses_by_direction_mₑ": {"along a": 3.0, "along b": 4.5, "normal to the ab plane": "over 50"}, "electron_density_of_states_mass_mₑ": 5.6, "effective_density_of_conduction_states_at_300_K_per_cm3": 3.3e+20, "conduction_bottom_at": "Γ", "distance_to_the_next_conduction_band_eV": 0.32, "hole_mass_mₑ": 3.9, "hole_masses_by_direction_mₑ": {"along b": 1.3, "along c": "over 50", "normal to the bc plane": "over 50"}, "hole_density_of_states_mass_mₑ": 6.5, "effective_density_of_valence_states_at_300_K_per_cm3": 4.2e+20, "valence_top_at": "zone-boundary point k = (0.5, 0, 0)", "distance_to_the_next_valence_band_eV": 0.45}, "ground_state": {"method": "r²SCAN+rVV10", "program": "dft", "energy_above_hull_meV_per_atom": 185, "magnetic_order": "none"}, "notes_on_the_results": {"notes": ["Electrons, whose edge lies at Γ: 3.00 mₑ along a, 4.47 along b and 720 normal to the ab plane, with a harmonic mean of 5.37. Their density-of-states mass, with all bands and valleys, is 5.61 mₑ. At the edge's own wavevector, the next band lies 0.72 eV higher. Among the states within 0.1 eV of the edge, that vertical distance falls to about 0.32 eV.", "The valence band comes within 0.02 eV of its top at Γ too.", "Holes, whose edge lies at the zone-boundary point k = (0.5, 0, 0): 1.32 mₑ along b, 180 along c and 510 normal to the bc plane, with a harmonic mean of 3.91. Their band comes within 0.02 eV of that edge at Γ, where the gap counts as direct. Their density-of-states mass, with all bands and valleys, is 6.52 mₑ. At the edge's own wavevector, the next band lies 0.68 eV lower. Among the states within 0.1 eV of the edge, that vertical distance falls to about 0.45 eV.", "The remaining notes are on the crystal's structure and ground state.", "In our tests on crystals of molecules, so narrow a gap in r²SCAN+rVV10 was typically 25 to 40% narrower than HSE06's, which may itself be too narrow."], "on_the_method": {"known_error": "We have no test on crystals of molecules or on bands as narrow as its electrons' and holes', whose masses depend strongly on the functional, and whose real carriers often hop as small polarons."}}, "run_times": {"this_property": ["r²SCAN+rVV10 single point with band energies, 5 runs (66 atoms, 18 k-points): from 11 s (bands at 32 k-points) to 44 s (bands at 320 k-points) on 16 vCPUs (AMD EPYC), summing to 2.5 min.", "BoltzTraP2, band interpolation and Boltzmann transport (66 atoms, 4 bands, 421 irreducible k-points): 4 s on 4 vCPUs (AMD EPYC).", "Together these used 39 vCPU-minutes."]}}